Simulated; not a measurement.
{"formula": "CsK(OH)I", "space_group": "P2_1/m", "property": "refractive index and optical absorption", "method": {"name": "r²SCAN+rVV10 by independent particles, moved to HSE06's gap, without excitons, local fields, phonons or spin–orbit coupling", "program": "dft", "known_error": "In our tests on 54 crystals with direct gaps over 1.2 eV, it missed the refractive index measured below the gap by 3% on average, while Abbe numbers were about a quarter too high, and absorption near the edge was often only half the measured."}, "notes": ["If p, d or f levels of I form a band edge, spin–orbit coupling mixes them, which can shrink the spread between polarisations.", "The remaining notes are on the crystal's structure and ground state.", "The gap in r²SCAN+rVV10 is typically 20 to 30% too narrow, by our tests.", "With spin–orbit coupling a gap in r²SCAN+rVV10 is usually too narrow, so it needn't be nearer the real one than the gap without."], "caution": "Some of these results are doubtful; see the notes after them.", "structure": {"cell": {"a": 7.391, "b": 4.462, "c": 9.351, "beta": 108.88}, "sites": [["Cs", "2e", 0.2006, 0.25, 0.3758], ["K", "2e", 0.1911, 0.25, 0.9739], ["O", "2e", 0.8277, 0.25, 0.8496], ["H", "2e", 0.6899, 0.25, 0.821], ["I", "2e", 0.6578, 0.25, 0.2652]], "relaxed_in": "r²SCAN+rVV10", "starting_structure": "a calculated one from the Open Quantum Materials Database"}, "values": {"refractive_index_at_long_wavelengths": 1.69, "electronic_permittivity": 2.85, "refractive_index_at_589_nm": 1.72, "refractive_index_at_589_nm_by_polarisation": {"along b": 1.71, "at 42° from c": 1.72, "at 23° from a": 1.72}, "birefringence_at_long_wavelengths": 0.016, "birefringence_at_589_nm": 0.015, "abbe_number": 31, "onset_of_direct_absorption_at_1_per_μm_eV": 4.75, "onset_above_band_gap_eV": 0.14, "onset_of_direct_absorption_at_10_per_μm_eV": 5.66, "direct_absorption_at_589_nm_per_μm": 0, "efficiency_of_an_ideal_solar_cell_0.5_μm_thick_by_direct_absorption_percent": 0.0}, "ground_state": {"method": "r²SCAN+rVV10", "program": "dft", "energy_above_hull_meV_per_atom": 40, "magnetic_order": "none"}, "notes_on_the_results": {"notes": ["Every transition is moved up by 0.64 eV, which makes the least direct gap 4.61 eV, as in HSE06. That is also its band gap.", "The transition across r²SCAN+rVV10's least direct gap, at Γ, is allowed: its Kane energy 2|p|²/m is 1.59 eV, as a mean over polarisations.", "Some polarisation reaches 1 per μm at 4.63 eV, and at 5.39 eV all of them do, a spread of 0.76 eV. The first polarisation lies along b and the last nearly perpendicular to the bc plane, 90° apart.", "Up to 12 eV, the mean ε₂, smoothed by 0.1 eV, has peaks of 3.5 at 6.7 eV and 3.5 at 8.0 eV.", "Spin–orbit coupling, which is left out, narrows the least direct gap by 0.15 eV, and may move the onsets by as much.", "The onsets share the error of HSE06's gap. In our tests on crystals other than halides to which it gave 4 to 6 eV, HSE06 missed 14 measured band gaps by 0.4 eV on average, nearly always too narrow, and 28 edges of absorption by as much, either way."]}, "run_times": {"this_property": ["HSE06 single point with band energies (10 atoms, 30 k-points, bands at 7 k-points): 13 s on 16 vCPUs (Intel Xeon).", "r²SCAN+rVV10 single point with independent-particle optics (10 atoms, 60 k-points, 30-point k-mesh for the optics, 94 bands, k·p interpolation between the k-points): 54 s on 4 vCPUs (Intel Xeon).", "r²SCAN+rVV10 single point with independent-particle optics (10 atoms, 60 k-points, 1 k-point for the optics, 26 empty bands): 31 s on 4 vCPUs (Intel Xeon).", "Together these used 9.1 vCPU-minutes."]}}